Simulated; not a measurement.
{"material": "Ti(0001) on TiC(001) (rock salt structure)", "family": "metal films on ceramics with which they would react", "design": {"metal": "Ti(0001)", "substrate": "TiC(001)"}, "interface": "Ti(0001) on TiC(001) (rock salt structure)", "metal_structure": "hcp", "model": "A clean film on a clean face, at 0 K. It is strained to a common cell with at least six of its atoms to a layer, and never to a smaller one or a multiple of that, even where the two lattices match, so it usually meets the face at many different sites. The work of adhesion is the work to part them, or twice the metal's surface energy if that is less. The contact angle follows from it by the Young–Dupré equation.", "method": "r²SCAN+rVV10 with PAW at 450 eV, in the DFT code. The learned potential PET-MAD searched for the face's reconstruction and the film's placing, and DFT relaxed the lowest that it found, with the ceramic's lower half held and the film's outer layers rigid. There is no dipole correction. Each material's crystal and surface energy, and an insulator's band edges, were calculated once beforehand, and aren't among this design's timed runs.", "check_against_measurements": {"summary": "This method failed its check. On 45 pairs that would react, changes in the work of adhesion were 1.3 J/m² from those of liquid drops, mostly read at second hand, where 0.45 was allowed and predicting none gives 0.94. Under half of the large changes had the right sign. The drops' works were divided by 0.78, for temperature. A real drop lies on the products of its reaction, while this film lies on the unreacted crystal. The angle was not scored, and the height and any barrier are unchecked.", "properties": {}}, "work_of_adhesion_J_per_m2": 3.91, "work_to_part_J_per_m2": 3.91, "work_to_part_before_sides_relax_J_per_m2": 4.96, "work_to_part_by_PET_MAD_J_per_m2": 3.75, "given_back_as_sides_relax_J_per_m2": {"film": 0.25, "ceramic": 0.8}, "contact_angle_degrees": 51, "metal_surface_energy_J_per_m2": 2.4, "ceramic_surface_energy_mean_of_both_faces_J_per_m2": 2.1, "first_layer_above_highest_ceramic_atom_angstrom": 1.54, "first_layer_to_nearest_ceramic_atom": {"Ti–C": {"least_angstrom": 2.13, "mean_angstrom": 2.23, "film_atoms": 14, "film_atoms_near_the_least": 14, "near_means_within_angstrom": 0.35}, "Ti–Ti": {"least_angstrom": 2.59, "mean_angstrom": 2.75, "film_atoms": 14, "film_atoms_near_the_least": 13, "near_means_within_angstrom": 0.35}}, "in_the_top_angstrom_of_a_cell_of_the_bare_face": "1 C and 1 Ti", "area_angstrom2": 102.7, "film_principal_strains": [0.0435, -0.0533], "angle_as_laid_between_film_shortest_in_plane_bond_and_face_shortest_repeat_degrees": 13.0, "k_mesh": [3, 3, 1], "structure_relaxed_by_PET_MAD": {"cell_angstrom": [[3.055, 9.166, 0.0], [-9.166, 6.111, 0.0], [0.0, 0.0, 26.76]], "elements": ["C", "C", "C", "C", "C", "C", "C", "C", "C", "C", "C", "Ti", "Ti", "Ti", "Ti", "Ti", "Ti", "Ti", "Ti", "Ti", "Ti", "Ti", "C", "C", "C", "C", "C", "C", "C", "C", "C", "C", "C", "Ti", "Ti", "Ti", "Ti", "Ti", "Ti", "Ti", "Ti", "Ti", "Ti", "Ti", "C", "C", "C", "C", "C", "C", "C", "C", "C", "C", "C", "Ti", "Ti", "Ti", "Ti", "Ti", "Ti", "Ti", "Ti", "Ti", "Ti", "Ti", "C", "C", "C", "C", "C", "C", "C", "C", "C", "C", "C", "Ti", "Ti", "Ti", "Ti", "Ti", "Ti", "Ti", "Ti", "Ti", "Ti", "Ti", "Ti", "Ti", "Ti", "Ti", "Ti", "Ti", "Ti", "Ti", "Ti", "Ti", "Ti", "Ti", "Ti", "Ti", "Ti", "Ti", "Ti", "Ti", "Ti", "Ti", "Ti", "Ti", "Ti", "Ti", "Ti", "Ti", "Ti", "Ti", "Ti", "Ti", "Ti", "Ti", "Ti", "Ti", "Ti", "Ti", "Ti", "Ti", "Ti", "Ti", "Ti", "Ti", "Ti", "Ti", "Ti", "Ti", "Ti", "Ti", "Ti", "Ti", "Ti", "Ti", "Ti", "Ti", "Ti", "Ti"], "positions_angstrom": [[-4.583, 7.637, 5.5], [-4.583, 10.692, 5.5], [-4.583, 13.748, 5.5], [-1.527, 4.582, 5.5], [-1.527, 7.637, 5.5], [-1.527, 10.692, 5.5], [-4.583, 4.582, 5.5], [-7.638, 7.637, 5.5], [-7.638, 10.692, 5.5], [1.528, 7.637, 5.5], [-1.527, 1.527, 5.5], [-6.11, 6.11, 5.599], [-6.11, 9.166, 5.599], [-6.11, 12.221, 5.599], [-3.055, 3.055, 5.599], [-3.055, 6.11, 5.599], [-3.055, 9.166, 5.599], [-3.055, 12.221, 5.599], [-9.166, 6.11, 5.599], [0.0, 3.055, 5.599], [0.0, 6.11, 5.599], [0.0, 9.166, 5.599], [-6.111, 6.111, 7.687], [-6.111, 9.166, 7.687], [-6.111, 12.221, 7.687], [-3.055, 3.055, 7.687], [-3.055, 6.111, 7.687], [-3.055, 9.166, 7.687], [-3.055, 12.221, 7.687], [0.0, 0.0, 7.687], [0.0, 3.055, 7.687], [0.0, 6.111, 7.687], [0.0, 9.166, 7.687], [-4.583, 7.638, 7.687], [-4.583, 10.694, 7.687], [-4.583, 13.749, 7.687], [-1.528, 4.583, 7.687], [-1.528, 7.638, 7.687], [-1.528, 10.694, 7.687], [-4.583, 4.583, 7.687], [-7.638, 7.638, 7.687], [1.528, 4.583, 7.687], [1.528, 7.638, 7.687], [-1.528, 1.528, 7.687], [-4.589, 7.635, 9.893], [-4.605, 10.675, 9.862], [-4.605, 13.75, 9.845], [-1.52, 4.584, 9.894], [-1.521, 7.636, 9.832], [-1.526, 10.692, 9.809], [-4.587, 4.583, 9.835], [-7.65, 7.658, 9.9], [1.537, 4.558, 9.892], [1.554, 7.641, 9.84], [-1.499, 1.541, 9.864], [-6.119, 6.126, 9.868], [-6.116, 9.165, 9.773], [-6.119, 12.211, 9.821], [-3.042, 3.066, 9.84], [-3.055, 6.114, 9.828], [-3.064, 9.159, 9.841], [-3.07, 12.216, 9.817], [0.014, 0.015, 9.79], [0.007, 3.06, 9.766], [0.01, 6.099, 9.862], [0.022, 9.176, 9.82], [-6.133, 6.105, 12.101], [-6.109, 9.223, 12.712], [-6.174, 12.224, 12.412], [-3.071, 3.048, 12.065], [-3.056, 6.116, 12.291], [-3.028, 9.17, 12.075], [-3.084, 12.199, 12.03], [0.12, -0.022, 12.566], [-0.011, 2.998, 12.746], [0.039, 6.125, 12.079], [0.045, 9.189, 12.037], [-4.519, 7.578, 11.962], [-4.513, 10.65, 11.912], [-4.577, 13.695, 11.881], [-1.587, 4.656, 11.961], [-1.462, 7.705, 11.85], [-1.522, 10.699, 11.83], [-4.635, 4.524, 11.856], [-7.618, 7.661, 11.976], [-7.647, 10.695, 11.963], [1.528, 7.669, 11.87], [-1.593, 1.582, 11.912], [-8.504, 12.197, 14.133], [-9.025, 15.035, 14.13], [-11.824, 15.726, 14.148], [-14.927, 17.133, 14.245], [-6.522, 16.494, 14.26], [-9.498, 17.891, 14.156], [-12.299, 18.55, 14.122], [-6.176, 13.727, 14.258], [-7.194, 19.231, 14.438], [-10.249, 20.72, 14.291], [-12.961, 21.407, 14.129], [-8.167, 22.114, 14.273], [-11.163, 23.623, 14.468], [-4.581, 18.369, 14.364], [-6.661, 12.109, 16.602], [-7.266, 14.9, 16.567], [-10.18, 16.094, 16.527], [-12.96, 17.019, 16.489], [-4.997, 16.581, 16.556], [-7.843, 17.663, 16.568], [-10.76, 18.879, 16.547], [-13.571, 19.864, 16.492], [-5.704, 19.523, 16.637], [-8.549, 20.538, 16.587], [-11.418, 21.678, 16.612], [-9.492, 13.233, 16.551], [-12.258, 14.217, 16.582], [-12.092, 24.577, 16.721], [-8.344, 12.012, 18.947], [-8.999, 14.849, 18.947], [-11.836, 15.94, 18.947], [-14.673, 17.031, 18.947], [-6.816, 16.595, 18.947], [-9.654, 17.686, 18.947], [-12.491, 18.777, 18.947], [-6.162, 13.758, 18.947], [-7.471, 19.432, 18.947], [-10.308, 20.523, 18.947], [-13.145, 21.614, 18.947], [-8.126, 22.269, 18.947], [-10.963, 23.36, 18.947], [-4.634, 18.341, 18.947], [-6.671, 12.23, 21.26], [-7.326, 15.067, 21.26], [-10.163, 16.158, 21.26], [-13.0, 17.25, 21.26], [-5.143, 16.813, 21.26], [-7.98, 17.904, 21.26], [-10.818, 18.996, 21.26], [-13.654, 20.087, 21.26], [-5.798, 19.65, 21.26], [-8.635, 20.741, 21.26], [-11.472, 21.833, 21.26], [-9.508, 13.321, 21.26], [-12.345, 14.412, 21.26], [-12.127, 24.67, 21.26]]}, "structure_relaxed_by_DFT": {"cell_angstrom": [[3.055, 9.166, 0.0], [-9.166, 6.111, 0.0], [0.0, 0.0, 26.76]], "elements": ["C", "C", "C", "C", "C", "C", "C", "C", "C", "C", "C", "Ti", "Ti", "Ti", "Ti", "Ti", "Ti", "Ti", "Ti", "Ti", "Ti", "Ti", "C", "C", "C", "C", "C", "C", "C", "C", "C", "C", "C", "Ti", "Ti", "Ti", "Ti", "Ti", "Ti", "Ti", "Ti", "Ti", "Ti", "Ti", "C", "C", "C", "C", "C", "C", "C", "C", "C", "C", "C", "Ti", "Ti", "Ti", "Ti", "Ti", "Ti", "Ti", "Ti", "Ti", "Ti", "Ti", "C", "C", "C", "C", "C", "C", "C", "C", "C", "C", "C", "Ti", "Ti", "Ti", "Ti", "Ti", "Ti", "Ti", "Ti", "Ti", "Ti", "Ti", "Ti", "Ti", "Ti", "Ti", "Ti", "Ti", "Ti", "Ti", "Ti", "Ti", "Ti", "Ti", "Ti", "Ti", "Ti", "Ti", "Ti", "Ti", "Ti", "Ti", "Ti", "Ti", "Ti", "Ti", "Ti", "Ti", "Ti", "Ti", "Ti", "Ti", "Ti", "Ti", "Ti", "Ti", "Ti", "Ti", "Ti", "Ti", "Ti", "Ti", "Ti", "Ti", "Ti", "Ti", "Ti", "Ti", "Ti", "Ti", "Ti", "Ti", "Ti", "Ti", "Ti", "Ti", "Ti", "Ti"], "positions_angstrom": [[-4.583, 7.637, 5.5], [-4.583, 10.692, 5.5], [-4.583, 13.748, 5.5], [-1.527, 4.582, 5.5], [-1.527, 7.637, 5.5], [-1.527, 10.692, 5.5], [-4.583, 4.582, 5.5], [-7.638, 7.637, 5.5], [-7.638, 10.692, 5.5], [1.528, 7.637, 5.5], [-1.527, 1.527, 5.5], [-6.11, 6.11, 5.599], [-6.11, 9.166, 5.599], [-6.11, 12.221, 5.599], [-3.055, 3.055, 5.599], [-3.055, 6.11, 5.599], [-3.055, 9.166, 5.599], [-3.055, 12.221, 5.599], [-9.166, 6.11, 5.599], [0.0, 3.055, 5.599], [0.0, 6.11, 5.599], [0.0, 9.166, 5.599], [-6.111, 6.111, 7.687], [-6.111, 9.166, 7.687], [-6.111, 12.221, 7.687], [-3.055, 3.055, 7.687], [-3.055, 6.111, 7.687], [-3.055, 9.166, 7.687], [-3.055, 12.221, 7.687], [0.0, 0.0, 7.687], [0.0, 3.055, 7.687], [0.0, 6.111, 7.687], [0.0, 9.166, 7.687], [-4.583, 7.638, 7.687], [-4.583, 10.694, 7.687], [-4.583, 13.749, 7.687], [-1.528, 4.583, 7.687], [-1.528, 7.638, 7.687], [-1.528, 10.694, 7.687], [-4.583, 4.583, 7.687], [-7.638, 7.638, 7.687], [1.528, 4.583, 7.687], [1.528, 7.638, 7.687], [-1.528, 1.528, 7.687], [-4.586, 7.635, 9.872], [-4.609, 10.679, 9.865], [-4.604, 13.748, 9.852], [-1.529, 4.59, 9.865], [-1.524, 7.636, 9.827], [-1.526, 10.694, 9.817], [-4.587, 4.586, 9.832], [-7.643, 7.654, 9.891], [1.532, 4.568, 9.885], [1.549, 7.637, 9.846], [-1.506, 1.542, 9.853], [-6.113, 6.12, 9.832], [-6.115, 9.164, 9.768], [-6.116, 12.21, 9.788], [-3.055, 3.063, 9.81], [-3.057, 6.114, 9.802], [-3.063, 9.159, 9.814], [-3.067, 12.211, 9.807], [0.004, 0.006, 9.791], [0.007, 3.056, 9.774], [0.007, 6.102, 9.826], [0.014, 9.174, 9.803], [-6.099, 6.104, 12.132], [-6.114, 9.242, 12.705], [-6.194, 12.237, 12.46], [-3.057, 3.054, 12.09], [-3.057, 6.12, 12.247], [-3.036, 9.174, 12.071], [-3.081, 12.197, 12.032], [0.091, -0.027, 12.447], [0.011, 2.964, 12.62], [-0.001, 6.112, 12.128], [0.028, 9.182, 12.038], [-4.526, 7.593, 11.959], [-4.527, 10.656, 11.935], [-4.581, 13.7, 11.901], [-1.588, 4.642, 11.923], [-1.477, 7.696, 11.851], [-1.523, 10.697, 11.853], [-4.631, 4.525, 11.865], [-7.616, 7.631, 11.978], [-7.663, 10.684, 11.976], [1.525, 7.681, 11.897], [-1.586, 1.567, 11.916], [-8.429, 12.173, 14.193], [-9.048, 15.014, 14.159], [-11.831, 15.669, 14.161], [-14.937, 17.097, 14.282], [-6.545, 16.437, 14.24], [-9.513, 17.903, 14.206], [-12.254, 18.576, 14.14], [-6.166, 13.716, 14.27], [-7.169, 19.17, 14.341], [-10.252, 20.802, 14.239], [-12.948, 21.384, 14.18], [-8.098, 22.025, 14.233], [-11.224, 23.593, 14.484], [-4.612, 18.348, 14.361], [-6.688, 12.061, 16.595], [-7.321, 14.864, 16.529], [-10.194, 16.033, 16.499], [-12.982, 16.959, 16.439], [-5.034, 16.52, 16.51], [-7.85, 17.617, 16.502], [-10.815, 18.838, 16.523], [-13.602, 19.815, 16.469], [-5.766, 19.492, 16.586], [-8.562, 20.448, 16.511], [-11.469, 21.633, 16.586], [-9.531, 13.172, 16.528], [-12.259, 14.112, 16.519], [-12.164, 24.56, 16.702], [-8.364, 12.023, 18.906], [-9.019, 14.86, 18.906], [-11.856, 15.951, 18.906], [-14.693, 17.042, 18.906], [-6.837, 16.606, 18.906], [-9.674, 17.697, 18.906], [-12.511, 18.788, 18.906], [-6.182, 13.769, 18.906], [-7.491, 19.443, 18.906], [-10.328, 20.534, 18.906], [-13.165, 21.625, 18.906], [-8.146, 22.28, 18.906], [-10.983, 23.371, 18.906], [-4.654, 18.352, 18.906], [-6.691, 12.241, 21.22], [-7.346, 15.078, 21.22], [-10.183, 16.169, 21.22], [-13.02, 17.261, 21.22], [-5.163, 16.824, 21.22], [-8.001, 17.915, 21.22], [-10.838, 19.006, 21.22], [-13.675, 20.098, 21.22], [-5.818, 19.661, 21.22], [-8.655, 20.752, 21.22], [-11.492, 21.844, 21.22], [-9.528, 13.332, 21.22], [-12.365, 14.424, 21.22], [-12.147, 24.681, 21.22]]}, "notes_on_the_results": {"warnings": ["The ceramic's top, from which the height is taken, is at its highest C, and 0.67 Å above the bare face's. Of the atoms in its outer 1 Å, 6 of 11 C have risen by 0.10 to 0.68 Å. The rest have kept their heights within 0.1 Å.", "By PET-MAD's energies of known phases, these two would react, by 0.09 eV an atom. This is their contact before any new phase has grown."]}, "run_times": ["search of a film's placings with PET-MAD (144 atoms): 84 s on 16 vCPUs (AMD EPYC).", "r²SCAN+rVV10 relaxation of a slab, 5 runs (56 to 144 atoms): 72 to 857 s each on 16 vCPUs (Intel Xeon)."]}